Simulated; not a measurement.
{"formula": "Ti", "space_group": "P6_3/mmc", "property": "the elastic constants, and the bulk, shear and Young's moduli", "method": {"name": "small strains, starting from the crystal as relaxed in r²SCAN+rVV10", "program": "our DFT code", "run_in": "r²SCAN+rVV10", "as_run": ["Our DFT code strained the relaxed crystal, in r²SCAN+rVV10."], "in_general": "The cell is strained slightly along each independent direction, its atoms are relaxed, and the elastic constants are read from the stresses, in the ground state's own method and magnetic order. The moduli are Hill's means for a dense polycrystal at 0 K. They say how a perfect crystal gives at first, and nothing of when it yields or breaks. Our DFT code, VASP or ABINIT gives the forces and stresses, and our own scripts fit the constants to them. Outside our DFT code they also relax the atoms, and they correct VASP's stress for its cutoff."}, "notes": ["Our DFT code strained the relaxed crystal, in r²SCAN+rVV10."], "values": {"bulk_modulus_in_GPa": 120, "shear_modulus_in_GPa": 54, "Young's_modulus_in_GPa": 141}, "structure": {"cell": {"a": 2.928, "c": 4.625}, "sites": [["Ti", "2c", "1/3", "2/3", 0.25]], "relaxed_in": "r²SCAN+rVV10", "starting_structure": "a measured one from the Crystallography Open Database"}, "notes_on_the_results": {"notes": ["Elastic constants in GPa (atoms relaxed under strains of about 2%, x along a and y in the plane of a and b): C₁₁ = 193, C₁₂ = 89.2, C₁₃ = 77.7, C₃₃ = 201, C₄₄ = 52.6.", "A polycrystal, by Hill's mean: bulk modulus 120 GPa, shear modulus 54.1 GPa, Young's modulus 141 GPa, Poisson's ratio 0.30."]}, "run_times": {"this_calculation": ["Our DFT code, r²SCAN+rVV10 relaxation in a fixed cell for the elastic constants, 4 runs (2 atoms, 14,112 k-points): from 6 s (1 step) to 68 s (4 steps) on 16 vCPUs, summing to 2.3 min."]}}